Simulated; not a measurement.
{"formula": "Ca4NiO6", "space_group": "R-3c", "property": "Raman spectrum", "method": {"name": "harmonic modes at Γ, from force constants and Born charges by perturbation theory in r²SCAN+U, and Raman tensors by perturbation theory in r²SCAN, with Placzek's formula for a powder's areas at 532 nm and 300 K, off resonance", "program": "The DFT code, with our own scripts for the modes, their symmetries and their areas", "known_error": "In our tests on 40 insulators, half of 110 measured Raman lines were met within 1.4%, and nine in ten within 7%; the line of largest area was the one that is measured strongest in 8 of 10 crystals (whose spectra we took from memory), and no efficiency was set against a measured one."}, "notes": ["Strongest means of largest area. Widths aren't calculated, and a narrow line may stand taller.", "Only a few kinds of bond are examined in naming a mode's motion, so it may also stretch others.", "The remaining notes are on the crystal's structure and ground state.", "In a compound of low-spin Fe, Co or Ni without moments, the gap in r²SCAN+U can be too wide as well as too narrow."], "caution": "Some of these results are doubtful; see the notes after them.", "values": {"lines_allowed_by_symmetry": 14, "strongest_line_cm-1": 579, "strongest_line_percent_of_area": 38, "strongest_line_efficiency_1e-9_per_cm_per_sr": 2100, "total_efficiency_1e-9_per_cm_per_sr": 5500, "lines": [{"frequency_cm-1": 121, "symmetry": "Eg", "area_percent_of_strongest": 6, "kinetic_energy_and_motion": "Ca 73%, O 27%"}, {"frequency_cm-1": 155, "symmetry": "A1g", "area_percent_of_strongest": "<1", "kinetic_energy_and_motion": "Ca 97%"}, {"frequency_cm-1": 173, "symmetry": "Eg", "area_percent_of_strongest": 3, "kinetic_energy_and_motion": "Ca 98%"}, {"frequency_cm-1": 245, "symmetry": "A1g", "area_percent_of_strongest": 2, "kinetic_energy_and_motion": "O 97%; turns NiO₆ groups"}, {"frequency_cm-1": 245, "symmetry": "Eg", "area_percent_of_strongest": 3, "kinetic_energy_and_motion": "Ca 96%"}, {"frequency_cm-1": 294, "symmetry": "Eg", "area_percent_of_strongest": 1, "kinetic_energy_and_motion": "O 52%, Ca 48%"}, {"frequency_cm-1": 306, "symmetry": "Eg", "area_percent_of_strongest": 4, "kinetic_energy_and_motion": "O 58%, Ca 42%"}, {"frequency_cm-1": 346, "symmetry": "Eg", "area_percent_of_strongest": 6, "kinetic_energy_and_motion": "O 67%, Ca 33%"}, {"frequency_cm-1": 420, "symmetry": "Eg", "area_percent_of_strongest": 11, "kinetic_energy_and_motion": "O 95%; bends NiO₆ groups"}, {"frequency_cm-1": 452, "symmetry": "Eg", "area_percent_of_strongest": 16, "kinetic_energy_and_motion": "O 98%; bends NiO₆ groups"}, {"frequency_cm-1": 484, "symmetry": "Eg", "area_percent_of_strongest": 74, "kinetic_energy_and_motion": "O 100%; stretches Ni–O antisymmetrically"}, {"frequency_cm-1": 508, "symmetry": "A1g", "area_percent_of_strongest": 9, "kinetic_energy_and_motion": "O 100%; bends NiO₆ groups"}, {"frequency_cm-1": 515, "symmetry": "Eg", "area_percent_of_strongest": 25, "kinetic_energy_and_motion": "O 97%; stretches Ni–O antisymmetrically"}, {"frequency_cm-1": 579, "symmetry": "A1g", "area_percent_of_strongest": 100, "kinetic_energy_and_motion": "O 100%; stretches Ni–O symmetrically"}], "optical_modes_by_where_symmetry_allows_them": {"Raman": "4A1g + 10Eg", "infrared": "6A2u + 11Eu", "neither Raman nor infrared": "5A1u + 6A2g"}, "mean_electronic_permittivity": 4.96}, "structure": {"cell": {"a": 9.094, "c": 11.077}, "sites": [["Ca", "6a", 0, 0, 0.25], ["Ca", "18e", 0.3715, 0, 0.25], ["Ni", "6b", 0, 0, 0], ["O", "36f", 0.0297, 0.1847, 0.4005]], "relaxed_in": "r²SCAN+U (U = 2.4 eV on Ni)", "starting_structure": "a guess, made by putting other elements into another crystal's structure, and relaxing or resizing it with learned potentials"}, "ground_state": {"method": "r²SCAN+U", "program": "dft", "energy_above_hull_meV_per_atom": 4, "magnetic_order": "none"}, "notes_on_the_results": {"notes": ["The line at 484 cm⁻¹ is 74% as strong as the strongest, so the calculation's error could make them change places.", "In the vibration at 579 cm⁻¹, with the largest move of an atom taken as 0.1 Å, the first-order changes of length include +0.10 Å for Ni–O (1.91 Å long) and −0.09 to +0.04 Å for Ca–O (2.28 to 2.57 Å long, and changing most at 2.49).", "With a least direct gap of only 1.79 eV in r²SCAN, the Raman strengths are rough, and in our test a gap of 1.2 eV gave ZnO the wrong strongest line. They grow fast as a gap narrows, so any error in the gap shows in them, and a laser of 2.33 eV that is near the real gap, or above it, gives other strengths, by resonance.", "A separate calculation of its harmonic spectrum, by frozen waves, found no imaginary mode at its own wavevectors."]}, "run_times": {"this_property": ["r²SCAN+U DFPT Γ-point phonons, permittivity and Born charges with their ground state (22 atoms, 54 k-points, further k-points of its own for the field's response): 3.0 min on 16 vCPUs (Intel Xeon).", "r²SCAN DFPT Raman tensors and χ⁽²⁾ with their ground state (22 atoms, 4×4×4 k-mesh, further k-points of its own for the field's response): 2.6 min on 16 vCPUs (Intel Xeon).", "r²SCAN single point, 2 runs (22 atoms): 9 s (32 k-points) and 17 s (128 k-points) on 4 vCPUs (AMD EPYC).", "r²SCAN single point with band energies (22 atoms, 128 k-points, bands at 35 k-points): 10 s on 16 vCPUs (Intel Xeon).", "r²SCAN single point with band energies (22 atoms, 128 k-points, bands at 10 k-points): 23 s on 4 vCPUs (Intel Xeon).", "Together these used 96 vCPU-minutes."]}}